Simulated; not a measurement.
{"formula": "Rb2PbPuBr8", "space_group": "P2/m", "property": "relaxed structure and formation energy", "method": {"name": "r²SCAN+rVV10", "program": "dft", "known_error": "On compounds of Pa to Cm in our tests, with or without rVV10, it missed over 50 measured formation enthalpies by 0.07 to 0.08 eV per atom and 147 volumes by 2.2% on average."}, "notes": ["A learned potential took the relaxation's first steps, and DFT finished it. No distortion of lower symmetry was looked for, except any that an order of spins or orbitals brings, so the crystal may be unstable against one.", "The values with spin–orbit coupling rest on a further run, with no atom moved and the spins started along c. All the others leave it out. With Pa to Cm we haven't tested the coupling's effect on the formation energy against measurement, and it can differ much between functionals and between programs.", "The hull is built from a list of measured and predicted phases of these elements, in the same method. Most of those were relaxed by a learned potential and then loosely by DFT, which in a few left the potential's cell as it was.", "In our tests the cohesive energies of Th to Cm missed by up to 1 eV per atom.", "Without spin–orbit coupling, which lowers free atoms of Tl, Pb, Bi and Po, the cohesive energy is too high.", "The density takes Pu's mass number as 244.", "A label such as Br1 counts that element's sites, in the structure's order.", "The formation energy is relative to bcc Rb, fcc Pb, distorted δ-Pu (not its usual form, antiferromagnetic in r²SCAN+rVV10, unlike the real metal) and solid Br₂.", "Our list of phases has no other structure of this formula, so none was compared.", "A partly filled 5f shell has several states in r²SCAN, and a calculation can end in one that is up to 0.1 eV per atom above the lowest, with another gap and another ranking of the magnetic orders.", "The moments on plutonium are the spins alone, without the orbital moment, which opposes the spin and is usually as large or larger. The real moments on plutonium, and their order, may be quite different, or they may vanish. With five 5f electrons plutonium's real moment is about 1 μB at most, and with six it is zero, so a larger spin here doesn't mean a larger real moment.", "Plutonium has no stable isotope, so this crystal is radioactive.", "r²SCAN+rVV10 can choose the wrong magnetic order, or give one to a crystal that really has none."], "caution": "Some of these results are doubtful; see the notes after them.", "structure": {"cell": {"a": 6.456, "b": 8.907, "c": 8.164, "beta": 88.33}, "sites": [["Rb", "2i", 0, 0.2493, 0], ["Pb", "1g", 0.5, 0, 0.5], ["Pu", "1h", 0.5, 0.5, 0.5], ["Br", "2m", 0.2755, 0, 0.1962], ["Br", "2n", 0.2939, 0.5, 0.2113], ["Br", "4o", 0.2404, 0.2744, 0.62]], "relaxed_in": "r²SCAN+rVV10", "before_relaxation": {"source": "a calculated one from the Alexandria database", "space_group": "P2/m", "cell": {"a": 7.096, "b": 9.21, "c": 7.92, "beta": 91.83}, "sites": [["Rb", "2i", 0, 0.2493, 0], ["Pb", "1g", 0.5, 0, 0.5], ["Pu", "1h", 0.5, 0.5, 0.5], ["Br", "2m", 0.2736, 0, 0.1842], ["Br", "2n", 0.3061, 0.5, 0.1948], ["Br", "4o", 0.2703, 0.2769, 0.6166]]}}, "values": {"formation_energy_eV_per_atom": -1.54, "energy_above_hull_meV_per_atom": 98, "cohesive_energy_eV_per_atom": 3.23, "band_gap_eV": 0.46, "gap_is_direct": true, "least_direct_gap_eV": 0.46, "density_g_per_cm3": 4.46, "volume_Å3_per_atom": 39.11, "magnetic_order": "ferromagnetic", "kind_of_order_is_decided_in_this_method": false, "net_moment_μB_per_formula_unit": 4.0, "formation_energy_with_spin_orbit_eV_per_atom": -1.525, "band_gap_with_spin_orbit_eV": 0.55, "dimensions_of_bonding": 3, "is_polar": false, "nearest_neighbours_Å": {"Pu–Br": 2.74, "Pb–Br": 2.91, "Rb–Br": 3.29}, "neighbours": {"Rb": "6 Br (2 at 3.29, 2 at 3.43 and 2 at 3.44 Å) [RbBr₆ octahedron, angles 75 to 104°]", "Pb": "6 Br (2 at 2.91 and 4 at 3.11 Å) [PbBr₆ octahedron, angles 76 to 104°]", "Pu": "6 Br (2 at 2.74 and 4 at 2.78 Å) [PuBr₆ octahedron]", "Br1": "1 Pb at 2.91 Å and 2 Rb at 3.29 Å", "Br2": "1 Pu at 2.74 Å and 2 Rb at 3.43 Å", "Br3": "1 Pu at 2.78 Å, 1 Pb at 3.11 Å and 1 Rb at 3.44 Å"}, "lowest_mixture_of_other_formulas": [{"formula": "Rb2PuBr6", "space_group": "P6_3mc", "share_of_atoms": 0.75, "formation_energy_eV_per_atom": -1.833, "structure_is_by_analogy": true}, {"formula": "PbBr2", "space_group": "Pnma", "share_of_atoms": 0.25, "formation_energy_eV_per_atom": -1.055, "structure_is_from": "the Materials Project"}], "energy_above_that_mixture_meV_per_atom": 98}, "notes_on_the_results": {"notes": ["Through its 6 Br, Pb shares edges with 2 Pu. Through its 6 Br, Pu shares edges with 2 Pb. That count leaves out Rb.", "The magnetic order is undecided, since the lowest states are too close to rank with confidence.", "The band gap is direct, at the zone-boundary point k = (0.5, 0.5, 0). Both edges of the gap belong to the majority spin. r²SCAN puts the filled 5f levels of plutonium too high and the empty ones too low, so the real gap may be much wider than r²SCAN's, as it was by 1.5 to 2 eV in our tests of three dioxides. Here k is in the reciprocal axes of the conventional cell.", "Spin–orbit coupling changes the gap by at most a third, and on average narrows the direct gaps by under a third of the least one, so the bands are taken not to be inverted by it."]}, "run_times": {"relaxation_and_ground_state": ["The learned potential PET-OMat, first guess at the structure, which DFT may not use (12 atoms): 8 s on 4 vCPUs (Intel Xeon).", "r²SCAN+rVV10 single point, 2 runs (12 atoms, 24 k-points, spin-polarised): 21 s (light settings) and 61 s on 4 vCPUs (AMD EPYC).", "r²SCAN+rVV10 single point, 18 runs (spin-polarised): from 9 s (12 atoms, 36 k-points, light settings) to 25 min (24 atoms, 48 k-points) on 16 vCPUs, summing to 36 min.", "r²SCAN+rVV10 relaxation, 4 runs (spin-polarised): from 79 s (12 atoms, 54 k-points, 2 steps) to 9.8 min (12 atoms, 36 k-points, 17 steps) on 16 vCPUs, summing to 21 min.", "r²SCAN+rVV10 relaxation, 2 runs (spin-polarised): 3.5 min (12 atoms, 90 k-points, 2 steps) and 15 min (24 atoms, 48 k-points, 8 steps) on 32 vCPUs.", "r²SCAN+rVV10 relaxation, with its SCF unconverged (12 atoms, 90 k-points, spin-polarised): 8.7 min on 16 vCPUs (Intel Xeon).", "r²SCAN+rVV10 single point with band energies, 3 runs (12 atoms, spin-polarised): from 70 s (24 k-points, bands at 16 k-points) to 4.1 min (96 k-points, bands at 25 k-points) on 16 vCPUs, summing to 7.5 min.", "r²SCAN+rVV10+SOC single point with band energies, 2 runs (12 atoms, 24 k-points): 75 s (bands at 16 k-points) and 5.5 min (with a search for the band edges over many further k-points) on 16 vCPUs (AMD EPYC).", "Together these used 31 vCPU-hours."]}}